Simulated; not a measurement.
{"film": "amorphous Ga–Zn oxide (Ga:Zn = 5:1)", "defect": "one added H", "series": "Added H atoms in amorphous Ga–Zn oxide (Ga:Zn = 5:1), from site to site", "method": "Plane-wave PAW DFT in our DFT code, at the one k-point (¼, ¼, ¼) and at the film's own fixed lattice. r²SCAN found the structures, with the middle of a smooth cutoff at 330 eV in the searches and then at 540 eV. HSE06, DD-PBE0 and HISS are single points at those structures, at 510 eV. DD-PBE0 has 1/ε∞ = 0.309 of exact exchange, by the film's calculated ε∞, and HISS is a double range-separated hybrid. An even number of electrons was relaxed without spin, and then tested for a lower magnetic state in r²SCAN, but in the hybrids only at saddles with a narrow gap. \"HSE06, relaxed\" is no single point, but has each structure converged again in HSE06. At each charge DFT relaxed starting structures about the site, and for a full shell that stayed there a learned potential proposed more. The lowest form at the site was taken, which needn't be the lowest in the cell. Where hops were searched, it then settled, step by step, into any lower minimum that it reaches with its electrons kept, either over less than 0.2 eV or, if that minimum is no hop away, by a way no higher than its lowest hop. Values are for the settled form unless they say otherwise. H was searched throughout one sphere, of radius 3.5 Å about an O, so its forms lie at different places. At +1 it's a hydroxyl. At −1 it was searched as H⁻ on metal, and separately as a hydroxyl beside two electrons that metals trap within 4.2 Å of the H, and a level takes the lower of those in each method unless it says otherwise. That second search mostly began by drawing two metals together as the O between them made way. It had no learned potential, hops or settling, so how fast its form arises is unknown, and charge 0 wasn't started from it. A hop moves an O or H by over 1.5 Å to another site, or changes what an H is bonded to. It keeps any trapped electrons at every minimum and saddle on its way, and in r²SCAN has a barrier back of at least 0.15 eV. Its barrier is r²SCAN's highest saddle over the start, with no zero-point energy or correction for images. Where it has several, those within 0.1 eV of that one were tested too, and some lower ones, as where its prefactor is large. Its rate adds the waiting time over any of them that lengthens the wait by a quarter or more in some method. An untested one may still be the slowest. A rate is along that one way, and counts no time in any minimum but the start. A hop's end may fall further. A single hop may be undone, so these aren't the activation energies of diffusion. Climbing-image nudged elastic bands (NEBs) ran towards the likeliest neighbouring minima. A saddle was sought at each hump, and any that converged was relaxed down both sides, until saddles, or NEBs with no hump, joined the two ends, or a few rounds had run. The lowest hops found are given, with each sort of end in turn. Rates are from harmonic transition-state theory with quantum modes and no thermal expansion, times Skodje and Truhlar's tunnelling factor for a parabolic barrier. A prefactor is one saddle's rate divided by exp(−barrier/kT), so it includes the zero-point energy, which the barrier leaves out. Every method's rate has r²SCAN's prefactor, in which any other mode within 15 cm⁻¹ of zero counts as 15. The modes are the whole cell's, at the lower cutoff. Structures and charges are r²SCAN's. In, Ga and Zn count as bonded to O within 2.65, 2.35 and 2.5 Å, and to H within 2.45, 2.2 and 2.25. A bond to O is broken or made if it passes that by 0.15 Å on both sides. Coordinates are in Å from the O, the vacant site, the H or the middle of two H.", "film's_making": "The film is modelled by 8 cubic, periodic and stoichiometric cells of 174 atoms, with no surface and no hydrogen of their own. A learned potential cooled each from a melt, at 10 K/ps from 1,900 to 700 K, at no pressure. r²SCAN relaxed the cells to zero pressure, though a cube keeps a shear stress of about 1 GPa, and aged them: it put a vacancy (neutral, and +2) or a proton at each O, or a hydride beside each metal atom, relaxed, undid that and relaxed again, and kept any form that was over 0.04 eV lower with no O–O or metal–metal bond. A wider search can still find lower ones. A sputtered or ALD film isn't made so, and its structure may differ.", "known_errors": "At 34 sites r²SCAN's search was repeated with twice the effort and another seed. Of their 50 lowest barriers, 37 stayed within 0.05 eV. The rest moved by a median of 24%, and three several-fold, mostly as the defect began in another form. At the full cutoff and with opposite finite differences, 12 hops' r²SCAN prefactors moved by 0.08 of a decade (root mean square; 20%), but the harmonic approximation itself wasn't tested. Converged again in cells eight times as large, in r²SCAN at the lower cutoff, 61 barriers moved by 0.10 eV (root mean square; 12% of their mean), and most where the defect rearranges the film widely. Nine more had saddles whose filled level lay over r²SCAN's conduction edge or within 0.3 eV of it, and at least four of those ionised. Even with their electrons kept at the defect, the nine fell by 25% on average (17% in HSE06 at those structures), and two by over 75%. At the same structures, 31 r²SCAN barriers differed in VASP by 0.05 eV (root mean square; 6%). Against the RPA at the same structures, 36 barriers of defects with H were on average 12% lower in r²SCAN, and 7 to 8% in HSE06 and DD-PBE0, while HISS's scattered by 12%. For 24 of bare vacancies, the root mean square difference was 5% in HSE06 and DD-PBE0, 10% in r²SCAN and 14% in HISS. ", "lab_check": "We found no measurement of single hops in a film, or of H⁻'s, so only H⁺'s long-range diffusion was tested. For H⁺ in crystalline In₂O₃, HSE06's diffusivity at 450 °C was 6 times the measured one, within our bar of 30 times, but its activation energy was 44% (0.21 eV) too high, which misses our bar of 25%. In amorphous InGaZnO₄, HSE06's diffusivity (a geometric mean of eight cells) was off from four measured ones by a factor of 12 (from the logarithms' root mean square), within the bar of 30, being about 12 times too low at 100 °C and 19 times too high at 400. Its activation energy was 54% (0.44 eV) over the slope through those four, which misses the bar of 25%, and the other methods' were 46 to 68% over. The search was widened after the first comparison, in which HSE06 had a factor of 14 and 61%. The four are from one study, by way of a later paper's figure, of films rich in H whose ratio we took to be 1:1:1, and don't lie on one line: deuterium's slope up to 200 °C is 0.89 eV, and H's from 300 °C is 1.29. In crystalline ZnO, where we set no bar as measured slopes disagree, HSE06's diffusivity at 300 °C was about 85 times two measured ones, which traps may lower. Models of films' anneals and transistors' drift that were built on like calculations have missed their tests against measurements.", "cell": {"atoms": "Ga60 Zn12 O102", "side_Å": 12.78, "film's_density_g/cm³": 5.2}, "site": "cell 4, site 165, an O that was chosen at random, apart from its cell's others", "charges": [{"charge": "+1", "start": {"hydrogen_is": "a hydroxyl", "hydrogen": [{"nearest_O_Å": 0.971, "next_O_Å": 2.05, "between_those_O_Å": 2.97, "nearest_O's_metals": "Ga at 1.91 Å (5 O), Ga at 1.91 Å (6 O)", "Bader_charge_e": 0.59}]}, "search": "18 relaxations at neighbouring places, 51 NEBs and 55 saddles, after pooling with another search in this cell", "hops": [{"hop": "the proton moves to another O", "saddles_on_the_way": 3, "at_the_highest": "H turns on its O", "H_moves_Å": [1.63], "film's_change": {"furthest_move": "O by 0.75 Å", "move_over_0.5_Å": "3 O and 2 Ga", "bonds_broken": "4 Ga–O", "bonds_made": "2 Ga–O"}, "saddle": {"its_unstable_mode_moves_most": "H", "hydrogen": [{"nearest_O_Å": 0.971, "next_O_Å": 2.23, "between_those_O_Å": 3.12, "nearest_O's_metals": "Ga at 1.92 Å (5 O), Ga at 1.94 Å (5 O)", "Bader_charge_e": 0.63}], "atoms_within_3.5_Å_of_the_moving_H_xyz": "H 0.00 0.00 0.00; O -0.61 -0.75 -0.09; O 0.50 2.07 0.66; O 1.95 0.03 -1.52; Ga -1.68 -0.70 -1.68; Ga -1.75 -1.76 1.12; Ga 1.52 -1.83 1.45; O 1.00 -0.29 2.73; Ga 0.90 1.50 2.38; O -0.34 -0.87 -2.99; O -0.21 -2.54 1.92; O -2.24 1.01 -2.06; O -2.31 2.16 0.78; O 1.53 -2.93 -0.18; O 3.07 -0.92 0.87; O -2.99 -1.41 -0.46; Ga 2.12 2.69 -0.17; Ga 1.43 -0.26 -3.18; Ga -0.90 3.32 0.60", "imaginary_wavenumber_cm⁻¹": 252}, "end": {"hydrogen_is": "a hydroxyl", "hydrogen": [{"nearest_O_Å": 0.995, "next_O_Å": 1.8, "between_those_O_Å": 2.76, "nearest_O's_metals": "Ga at 1.90 Å (5 O), Ga at 1.94 Å (5 O)", "Bader_charge_e": 0.65}]}, "end_over_the_start_eV": {"r²SCAN": 0.79, "HSE06": 0.82, "DD-PBE0": 0.83, "HISS": 0.79, "HSE06, relaxed": 0.82}, "barrier_eV": {"r²SCAN": 0.94, "HSE06": 0.99, "DD-PBE0": 1.01, "HISS": 0.99, "HSE06, relaxed": 0.99}, "barrier's_range_across_methods": {"eV": 0.06, "percent_of_their_mean": 6}, "repeats": [{"method": "Exact exchange with RPA correlation in our DFT code, on r²SCAN's orbitals, with a screening cutoff of 200 eV and at the same k-point and structures. The program warns of so coarse a mesh, but in one InGaZnO₄ cell a 2×2×2 one moved a level and two barriers by under 0.01 eV (about 1% of a barrier).", "barrier_eV": 1.0}], "zero-point_change_eV": -0.06, "other_saddles_that_slow_it": [{"over_r²SCAN's_highest_eV": {"r²SCAN": -0.01, "HSE06": -0.05, "DD-PBE0": -0.08, "HISS": -0.15}, "imaginary_wavenumber_cm⁻¹": 490, "zero-point_change_eV": -0.02, "prefactor_THz": {"100 °C": 140.0, "250 °C": 130.0, "400 °C": 130.0}}, {"over_r²SCAN's_highest_eV": {"r²SCAN": -0.08, "HSE06": -0.12, "DD-PBE0": -0.14, "HISS": -0.21}, "imaginary_wavenumber_cm⁻¹": 74, "zero-point_change_eV": -0.01, "prefactor_THz": {"100 °C": 32.0, "250 °C": 32.0, "400 °C": 31.0}}], "rates": {"100 °C": {"prefactor_THz": 300.0, "log10_of_the_rate_per_second": {"r²SCAN": 1.2, "HSE06": 0.8, "DD-PBE0": 0.7, "HISS": 1.0, "HSE06, relaxed": 0.8}, "range_in_decades": 0.4, "H's_rate_over_D's": 1.5}, "250 °C": {"prefactor_THz": 240.0, "log10_of_the_rate_per_second": {"r²SCAN": 4.7, "HSE06": 4.5, "DD-PBE0": 4.4, "HISS": 4.7, "HSE06, relaxed": 4.5}, "range_in_decades": 0.3, "H's_rate_over_D's": 1.4}, "400 °C": {"prefactor_THz": 220.0, "log10_of_the_rate_per_second": {"r²SCAN": 6.6, "HSE06": 6.5, "DD-PBE0": 6.5, "HISS": 6.8, "HSE06, relaxed": 6.5}, "range_in_decades": 0.3, "H's_rate_over_D's": 1.3}}, "notes": ["Its rates, and H's over D's (in r²SCAN), count the other saddles given too, while the barrier and the prefactor beside them are those of r²SCAN's highest alone. A height over it is from single points at both saddles, as the search left them, with spin tested only at a narrow gap. Relaxed HSE06 takes HSE06's."]}, {"hop": "the proton moves to another O", "saddles_on_the_way": 1, "H_moves_Å": [2.63], "film's_change": {"furthest_move": "O by 0.59 Å", "move_over_0.5_Å": "1 O", "bonds_broken": "1 Ga–O and 1 Zn–O"}, "saddle": {"its_unstable_mode_moves_most": "H", "hydrogen": [{"nearest_O_Å": 1.145, "next_O_Å": 1.33, "between_those_O_Å": 2.35, "nearest_O's_metals": "Ga at 2.01 Å (5 O), Zn at 2.02 Å (4 O), Ga at 2.05 Å (5 O)", "Bader_charge_e": 0.6}], "atoms_within_3.5_Å_of_the_moving_H_xyz": "H 0.00 0.00 0.00; O -0.42 -0.20 -1.05; O -0.19 0.71 1.11; Ga -1.37 1.38 -0.14; Ga -0.41 -2.21 -1.14; Zn 0.77 0.64 -2.45; Ga 1.14 1.03 2.30; O 1.40 -2.26 -0.82; O 1.82 -0.81 2.09; O -0.36 2.83 -0.78; O -2.89 0.55 0.57; O -2.04 -2.29 0.32; Ga 2.48 -1.77 0.64; O 2.35 1.43 -1.71; O 2.67 1.70 1.23", "imaginary_wavenumber_cm⁻¹": 759}, "end": {"hydrogen_is": "a hydroxyl", "hydrogen": [{"nearest_O_Å": 0.972, "next_O_Å": 2.3, "between_those_O_Å": 2.72, "nearest_O's_metals": "Ga at 1.99 Å (5 O), Zn at 2.11 Å (4 O), Ga at 2.23 Å (5 O)", "Bader_charge_e": 0.58}]}, "end_over_the_start_eV": {"r²SCAN": 0.98, "HSE06": 0.99, "DD-PBE0": 0.98, "HISS": 0.95}, "barrier_eV": {"r²SCAN": 1.13, "HSE06": 1.14, "DD-PBE0": 1.16, "HISS": 1.17, "HSE06, relaxed": 1.14}, "barrier's_range_across_methods": {"eV": 0.04, "percent_of_their_mean": 3}, "zero-point_change_eV": -0.11, "rates": {"100 °C": {"prefactor_THz": 790.0, "log10_of_the_rate_per_second": {"r²SCAN": -0.4, "HSE06": -0.5, "DD-PBE0": -0.7, "HISS": -1.0, "HSE06, relaxed": -0.5}, "range_in_decades": 0.5, "H's_rate_over_D's": 3.6}, "250 °C": {"prefactor_THz": 300.0, "log10_of_the_rate_per_second": {"r²SCAN": 3.6, "HSE06": 3.5, "DD-PBE0": 3.3, "HISS": 3.2, "HSE06, relaxed": 3.5}, "range_in_decades": 0.4, "H's_rate_over_D's": 2.6}, "400 °C": {"prefactor_THz": 180.0, "log10_of_the_rate_per_second": {"r²SCAN": 5.8, "HSE06": 5.7, "DD-PBE0": 5.6, "HISS": 5.5, "HSE06, relaxed": 5.7}, "range_in_decades": 0.3, "H's_rate_over_D's": 2.2}}, "notes": ["At the end, relaxing in HSE06 led to another structure, with a move of 0.6 Å, so that has no value."]}, {"hop": "the proton moves to another O", "saddles_on_the_way": 2, "H_moves_Å": [4.85], "film's_change": {"furthest_move": "O by 0.79 Å", "move_over_0.5_Å": "5 O and 1 Ga", "bonds_broken": "4 Ga–O and 1 Zn–O", "bonds_made": "2 Ga–O"}, "saddle": {"its_unstable_mode_moves_most": "H", "hydrogen": [{"nearest_O_Å": 0.965, "next_O_Å": 2.1, "between_those_O_Å": 2.89, "nearest_O's_metals": "Ga at 1.87 Å (4 O), Ga at 2.22 Å (6 O)", "Bader_charge_e": 0.55}], "atoms_within_3.5_Å_of_the_moving_H_xyz": "H 0.00 0.00 0.00; O 0.04 -0.15 0.95; O 0.88 1.28 -1.41; Ga -1.52 0.82 1.30; Ga 2.14 0.05 -0.79; O -1.92 1.19 -0.49; Ga 0.30 -2.31 0.48; O -1.34 -2.08 -0.25; O 1.64 -1.71 -0.78; Ga -0.87 1.03 -2.18; O 2.74 0.77 0.82; O -1.61 -0.61 -2.75; O 1.81 -2.09 2.02", "imaginary_wavenumber_cm⁻¹": 241}, "end": {"hydrogen_is": "a hydroxyl", "hydrogen": [{"nearest_O_Å": 0.972, "next_O_Å": 1.94, "between_those_O_Å": 2.73, "nearest_O's_metals": "Ga at 1.86 Å (4 O), Ga at 2.29 Å (6 O)", "Bader_charge_e": 0.59}]}, "end_over_the_start_eV": {"r²SCAN": 0.67, "HSE06": 0.66, "DD-PBE0": 0.63, "HISS": 0.56, "HSE06, relaxed": 0.64}, "barrier_eV": {"r²SCAN": 1.14, "HSE06": 1.13, "DD-PBE0": 1.11, "HISS": 1.06, "HSE06, relaxed": 1.13}, "barrier's_range_across_methods": {"eV": 0.09, "percent_of_their_mean": 8}, "zero-point_change_eV": -0.01, "rates": {"100 °C": {"prefactor_THz": 110.0, "log10_of_the_rate_per_second": {"r²SCAN": -1.4, "HSE06": -1.2, "DD-PBE0": -0.9, "HISS": -0.2, "HSE06, relaxed": -1.3}, "range_in_decades": 1.2, "H's_rate_over_D's": 1.3}, "250 °C": {"prefactor_THz": 130.0, "log10_of_the_rate_per_second": {"r²SCAN": 3.1, "HSE06": 3.2, "DD-PBE0": 3.4, "HISS": 3.9, "HSE06, relaxed": 3.2}, "range_in_decades": 0.8, "H's_rate_over_D's": 1.2}, "400 °C": {"prefactor_THz": 140.0, "log10_of_the_rate_per_second": {"r²SCAN": 5.6, "HSE06": 5.7, "DD-PBE0": 5.8, "HISS": 6.2, "HSE06, relaxed": 5.6}, "range_in_decades": 0.6, "H's_rate_over_D's": 1.2}}}, {"hop": "the proton moves to another O", "saddles_on_the_way": 1, "H_moves_Å": [3.98], "film's_change": {"furthest_move": "O by 0.65 Å", "move_over_0.5_Å": "2 O", "bonds_broken": "1 Ga–O and 1 Zn–O"}, "saddle": {"its_unstable_mode_moves_most": "H", "hydrogen": [{"nearest_O_Å": 0.973, "next_O_Å": 2.16, "between_those_O_Å": 2.67, "nearest_O's_metals": "Ga at 1.88 Å (5 O), Ga at 1.89 Å (4 O)", "Bader_charge_e": 0.63}], "atoms_within_3.5_Å_of_the_moving_H_xyz": "H 0.00 0.00 0.00; O -0.55 0.70 -0.39; O -0.94 -0.83 1.76; O 1.74 -0.82 -1.08; Ga -0.20 2.38 0.38; Ga -1.85 -1.56 0.45; Ga -1.60 0.55 -1.95; Zn 0.31 -1.79 -1.96; Zn 1.93 0.96 -1.65; O 2.08 -0.61 1.79; O -0.92 -2.69 -0.66; O -2.83 -0.47 -0.96; O 0.93 2.66 -1.26; Ga 0.49 -1.26 2.78; O 1.39 2.46 1.34; O -0.57 -0.36 -3.14; Ga 3.00 -1.21 0.25; O -1.36 2.27 1.94; Ga 1.99 1.13 2.42", "imaginary_wavenumber_cm⁻¹": 480}, "end": {"hydrogen_is": "a hydroxyl", "hydrogen": [{"nearest_O_Å": 1.029, "next_O_Å": 1.57, "between_those_O_Å": 2.59, "nearest_O's_metals": "Ga at 1.94 Å (4 O), Ga at 1.95 Å (5 O), Ga at 2.30 Å (5 O)", "Bader_charge_e": 0.63}]}, "end_over_the_start_eV": {"r²SCAN": 0.91, "HSE06": 0.92, "DD-PBE0": 0.94, "HISS": 0.97, "HSE06, relaxed": 0.92}, "barrier_eV": {"r²SCAN": 1.16, "HSE06": 1.12, "DD-PBE0": 1.09, "HISS": 1.05, "HSE06, relaxed": 1.12}, "barrier's_range_across_methods": {"eV": 0.12, "percent_of_their_mean": 10}, "zero-point_change_eV": -0.01, "rates": {"100 °C": {"prefactor_THz": 23.0, "log10_of_the_rate_per_second": {"r²SCAN": -2.3, "HSE06": -1.8, "DD-PBE0": -1.4, "HISS": -0.8, "HSE06, relaxed": -1.8}, "range_in_decades": 1.6, "H's_rate_over_D's": 1.6}, "250 °C": {"prefactor_THz": 23.0, "log10_of_the_rate_per_second": {"r²SCAN": 2.2, "HSE06": 2.5, "DD-PBE0": 2.8, "HISS": 3.3, "HSE06, relaxed": 2.5}, "range_in_decades": 1.1, "H's_rate_over_D's": 1.5}, "400 °C": {"prefactor_THz": 23.0, "log10_of_the_rate_per_second": {"r²SCAN": 4.7, "HSE06": 4.9, "DD-PBE0": 5.2, "HISS": 5.5, "HSE06, relaxed": 4.9}, "range_in_decades": 0.9, "H's_rate_over_D's": 1.4}}}]}, {"charge": "−1", "start": {"hydrogen_is": "H on metal", "hydrogen": [{"nearest_O_Å": 2.347, "its_metals": "Zn at 1.70 Å (3 O), Ga at 1.73 Å (4 O)", "Bader_charge_e": -0.49}]}, "search": "22 relaxations at neighbouring places, 17 NEBs and 27 saddles", "ionising": "It can give electrons to the conduction band, as it becomes a hydroxyl. In r²SCAN the lowest such way found has its top 1.90 eV over the start. That is only an upper bound, and has no rate, since the band lies well over its true edge at this k-point.", "hops": [{"hop": "H moves among the metals", "saddles_on_the_way": 2, "H_moves_Å": [3.06], "film's_change": {"furthest_move": "O by 1.16 Å", "move_over_0.5_Å": "2 O", "bonds_broken": "1 Ga–O", "bonds_made": "1 Ga–O and 1 Zn–O"}, "saddle": {"its_unstable_mode_moves_most": "O", "hydrogen": [{"nearest_O_Å": 2.358, "its_metals": "Ga at 1.55 Å (3 O)", "Bader_charge_e": -0.38}], "moving_O's_metals": "Ga at 1.83 Å (4 O), Ga at 1.85 Å (3 O)", "atoms_within_3.5_Å_of_the_moving_O_xyz": "O 0.00 0.00 0.00; Ga 0.70 -1.65 -0.39; Ga 1.32 1.29 0.09; H 2.58 0.41 0.29; O -0.51 -2.61 0.62; Ga -1.93 -1.54 1.21; Zn -0.01 -0.03 -2.83; O 0.66 -1.68 -2.22; O 0.62 2.55 -1.25; O -1.65 0.82 -2.30; O -1.59 1.94 1.65; O 2.24 -2.03 0.53; O -3.05 -0.72 0.05; O 1.40 2.73 1.30; Ga 2.01 -1.43 2.25; Ga -3.18 0.96 -0.65; Ga -1.06 2.61 -2.02; O 0.62 -0.95 3.29", "imaginary_wavenumber_cm⁻¹": 76}, "end": {"hydrogen_is": "H on metal", "hydrogen": [{"nearest_O_Å": 2.36, "its_metals": "Ga at 1.66 Å (4 O), Ga at 1.91 Å (4 O)", "Bader_charge_e": -0.5}]}, "end_over_the_start_eV": {"r²SCAN": -0.05, "HSE06": -0.06, "DD-PBE0": -0.06, "HISS": -0.02, "HSE06, relaxed": -0.06}, "barrier_eV": {"r²SCAN": 0.55, "HSE06": 0.51, "DD-PBE0": 0.49, "HISS": 0.46, "HSE06, relaxed": 0.51}, "barrier's_range_across_methods": {"eV": 0.08, "percent_of_their_mean": 16}, "repeats": [{"method": "Exact exchange with RPA correlation in our DFT code, on r²SCAN's orbitals, with a screening cutoff of 200 eV and at the same k-point and structures. The program warns of so coarse a mesh, but in one InGaZnO₄ cell a 2×2×2 one moved a level and two barriers by under 0.01 eV (about 1% of a barrier).", "barrier_eV": 0.44}], "zero-point_change_eV": 0.0, "rates": {"100 °C": {"prefactor_THz": 6.3, "log10_of_the_rate_per_second": {"r²SCAN": 5.4, "HSE06": 5.9, "DD-PBE0": 6.2, "HISS": 6.5, "HSE06, relaxed": 5.9}, "range_in_decades": 1.1, "H's_rate_over_D's": 1.0}, "250 °C": {"prefactor_THz": 7.1, "log10_of_the_rate_per_second": {"r²SCAN": 7.6, "HSE06": 7.9, "DD-PBE0": 8.1, "HISS": 8.4, "HSE06, relaxed": 7.9}, "range_in_decades": 0.8, "H's_rate_over_D's": 1.0}, "400 °C": {"prefactor_THz": 7.6, "log10_of_the_rate_per_second": {"r²SCAN": 8.8, "HSE06": 9.1, "DD-PBE0": 9.2, "HISS": 9.4, "HSE06, relaxed": 9.0}, "range_in_decades": 0.6, "H's_rate_over_D's": 1.0}}}, {"hop": "from H on metal to a hydroxyl", "saddles_on_the_way": 3, "H_moves_Å": [2.9], "film's_change": {"furthest_move": "O by 1.02 Å", "move_over_0.5_Å": "1 O and 1 Zn", "bonds_broken": "2 Ga–O", "bonds_made": "1 Ga–O and 1 Zn–O"}, "saddle": {"its_unstable_mode_moves_most": "H", "hydrogen": [{"nearest_O_Å": 1.321, "next_O_Å": 2.89, "between_those_O_Å": 2.63, "nearest_O's_metals": "Ga at 1.95 Å (4 O), Ga at 1.96 Å (5 O), Ga at 2.10 Å (5 O)", "its_metals": "Ga at 1.68 Å (3 O)", "Bader_charge_e": 0.11}], "atoms_within_3.5_Å_of_the_moving_H_xyz": "H 0.00 0.00 0.00; O -0.51 -1.02 0.67; Ga 0.96 1.31 -0.45; Ga 0.16 -2.31 -0.64; Ga 1.15 -1.55 1.85; O 1.76 -2.28 0.21; O 0.97 2.56 0.99; O -2.13 1.60 1.37; Zn -0.50 -0.20 -2.99; O 0.10 -1.89 -2.41; Ga -2.26 -1.84 0.96; O 0.08 2.62 -1.60; O 2.16 -0.07 2.29; O -2.13 0.64 -2.41; Ga -0.69 2.76 1.72; O 2.79 1.45 -1.17", "imaginary_wavenumber_cm⁻¹": 832}, "end": {"hydrogen_is": "a hydroxyl", "hydrogen": [{"nearest_O_Å": 0.965, "next_O_Å": 2.18, "between_those_O_Å": 2.86, "nearest_O's_metals": "Ga at 1.95 Å (4 O), Ga at 1.98 Å (5 O)", "Bader_charge_e": 0.58}], "trapped_electrons": {"of_the_highest_filled_level": "Ga with 3 O has 29% (and gains 0.88 e), Zn with 3 O has 17% (and gains 0.31 e)", "closest_of_those_metals": "Ga–Zn at 2.46 Å, against 3.18 in the perfect film"}}, "end_over_the_start_eV": {"r²SCAN": 0.17, "HSE06": 0.12, "DD-PBE0": 0.14, "HISS": 0.16, "HSE06, relaxed": 0.12}, "barrier_eV": {"r²SCAN": 0.9, "HSE06": 0.96, "DD-PBE0": 1.03, "HISS": 1.15, "HSE06, relaxed": 0.97}, "barrier's_range_across_methods": {"eV": 0.25, "percent_of_their_mean": 25}, "zero-point_change_eV": -0.1, "rates": {"100 °C": {"prefactor_THz": 300.0, "log10_of_the_rate_per_second": {"r²SCAN": 2.4, "HSE06": 1.5, "DD-PBE0": 0.5, "HISS": -1.1, "HSE06, relaxed": 1.4}, "range_in_decades": 3.4, "H's_rate_over_D's": 2.5}, "250 °C": {"prefactor_THz": 140.0, "log10_of_the_rate_per_second": {"r²SCAN": 5.5, "HSE06": 4.8, "DD-PBE0": 4.2, "HISS": 3.0, "HSE06, relaxed": 4.8}, "range_in_decades": 2.4, "H's_rate_over_D's": 1.8}, "400 °C": {"prefactor_THz": 95.0, "log10_of_the_rate_per_second": {"r²SCAN": 7.3, "HSE06": 6.8, "DD-PBE0": 6.2, "HISS": 5.4, "HSE06, relaxed": 6.7}, "range_in_decades": 1.9, "H's_rate_over_D's": 1.6}}}]}], "note_on_the_runs": "A run of rough relaxations has up to four, with the time of all and the steps of the longest.", "run_times": ["rough r²SCAN relaxations of a search, in our DFT code, 12 runs (175 atoms): 153 to 1,537 s each on 4 vCPUs (AMD EPYC, Intel Xeon).", "rough r²SCAN bands, with their saddles and descents, in our DFT code, 61 runs (175 atoms): 179 to 6,470 s each on 4 vCPUs (AMD EPYC, Intel Xeon).", "rough r²SCAN bands, with their saddles and descents, in our DFT code, 7 runs (175 atoms): 226 to 943 s each on 8 vCPUs (AMD EPYC, Intel Xeon).", "a rough r²SCAN saddle and its descents, in our DFT code (175 atoms): 640 s on 4 vCPUs (Intel Xeon).", "r²SCAN saddle search and single point, in our DFT code, 7 runs (175 atoms): 176 to 852 s each on 8 vCPUs (AMD EPYC, AMD EPYC 9755, Intel Xeon).", "single points in HSE06, DD-PBE0, HISS, with the search for lower states, in our DFT code, 12 runs (175 atoms): 36 to 62 s each on one H100.", "HSE06 saddle search and single point, in our DFT code, 6 runs (175 atoms): 24 to 41 s each on one H100.", "r²SCAN relaxation and single point, in our DFT code, 6 runs (175 atoms): 155 to 324 s each on 8 vCPUs (AMD EPYC, AMD EPYC 9755, Intel Xeon).", "HSE06 relaxation and single point, in our DFT code, 6 runs (175 atoms): 23 to 36 s each on one H100.", "the whole cell's rough r²SCAN force constants, by finite differences, in our DFT code, 11 runs (175 atoms): 175 to 248 s each on one H100.", "single point with r²SCAN, then the RPA, in our DFT code, 4 runs (175 atoms): 84 to 88 s each on one H100.", "single points in r²SCAN, HSE06, DD-PBE0, HISS, with the search for lower states, in our DFT code, 5 runs (175 atoms): 43 to 54 s each on one H100."]}